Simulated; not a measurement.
{"formula": "Fr4MnSb2Cl12", "space_group": "R-3m", "property": "relaxed structure and formation energy", "method": {"name": "r²SCAN+U+rVV10 (U = 1.7 eV on Mn)", "program": "dft", "known_error": "On oxides and halides with a U in our tests, it missed measured formation enthalpies by 0.03 eV per atom and volumes by 2% on average."}, "notes": ["DFT took every step of the relaxation. No distortion of lower symmetry was looked for, except any that an order of spins or orbitals brings, so the crystal may be unstable against one.", "The values with spin–orbit coupling rest on a further run, with no atom moved and the spins started along c. All the others leave it out.", "The hull is built from a list of measured and predicted phases of these elements, in the same method. Most of those were relaxed by a learned potential and then loosely by DFT, which in a few left the potential's cell as it was.", "The energies of the metals with a U, and of O₂, F₂ and Cl₂, each have a shift that is fitted to measured formation enthalpies.", "A label such as Fr1 counts that element's sites, in the structure's order.", "Our list of phases has no other structure of this formula, so none was compared.", "Nearly all the compounds of Fr from which the hull is built are copies of like elements' compounds, so a missing competing phase is likelier than usual.", "Francium has no stable isotope, so this crystal is radioactive.", "In our tests on five chlorides and bromides, the gap in r²SCAN with a U was up to 1.5 eV too narrow.", "r²SCAN+U+rVV10 can choose the wrong magnetic order, or give one to a crystal that really has none."], "structure": {"cell": {"a": 7.523, "c": 36.602}, "sites": [["Fr", "6c", 0, 0, 0.1236], ["Fr", "6c", 0, 0, 0.374], ["Mn", "3a", 0, 0, 0], ["Sb", "6c", 0, 0, 0.2467], ["Cl", "18h", 0.1587, 0.8413, 0.2086], ["Cl", "18h", 0.1575, 0.8425, 0.96]], "relaxed_in": "r²SCAN+U+rVV10 (U = 1.7 eV on Mn)", "before_relaxation": {"source": "a guess, made by putting other elements into another crystal's structure, with its cell estimated from like compounds, by learned potentials and a fit to DFT's volumes", "space_group": "R-3m", "cell": {"a": 7.644, "c": 37.074}, "sites": [["Fr", "6c", 0, 0, 0.1236], ["Fr", "6c", 0, 0, 0.3727], ["Mn", "3a", 0, 0, 0], ["Sb", "6c", 0, 0, 0.2475], ["Cl", "18h", 0.1573, 0.8427, 0.2092], ["Cl", "18h", 0.1567, 0.8433, 0.9603]]}}, "values": {"formation_energy_eV_per_atom": -1.713, "energy_above_hull_meV_per_atom": 0, "band_gap_eV": 2.81, "density_g_per_cm3": 4.49, "volume_Å3_per_atom": 31.48, "magnetic_order": "antiferromagnetic", "kind_of_order_is_decided_in_this_method": true, "net_moment_μB_per_formula_unit": 0.0, "formation_energy_with_spin_orbit_eV_per_atom": -1.708, "band_gap_with_spin_orbit_eV": 2.73, "dimensions_of_bonding": 3, "is_polar": false, "nearest_neighbours_Å": {"Sb–Cl": 2.49, "Mn–Cl": 2.52, "Fr–Cl": 3.69}, "neighbours": {"Fr1": "12 Cl (3 at 3.69, 3 at 3.74 and 6 at 3.76 Å) [FrCl₁₂ cuboctahedron]", "Fr2": "12 Cl (3 at 3.74, 6 at 3.76 and 3 at 3.83 Å) [FrCl₁₂ cuboctahedron]", "Mn": "6 Cl at 2.52 Å [MnCl₆ octahedron]", "Sb": "6 Cl (3 at 2.49 and 3 at 2.86 Å)", "Cl1": "1 Sb at 2.49 Å and 4 Fr (1 at 3.74, 2 at 3.76 and 1 at 3.83 Å)", "Cl2": "1 Mn at 2.52 Å, 1 Sb at 2.86 Å (Mn–Cl–Sb 179°) and 4 Fr (1 at 3.69, 1 at 3.74 and 2 at 3.76 Å)"}, "lowest_mixture_of_other_formulas": [{"formula": "Fr3Sb2Cl9", "space_group": "P-3m1", "share_of_atoms": 0.737, "formation_energy_eV_per_atom": -1.623, "structure_is_by_analogy": true}, {"formula": "FrMnCl3", "space_group": "R-3m", "share_of_atoms": 0.263, "formation_energy_eV_per_atom": -1.957, "structure_is_by_analogy": true}], "energy_above_that_mixture_meV_per_atom": -2}, "notes_on_the_results": {"notes": ["Through its 6 Cl, Mn shares corners with 6 Sb. Through its 6 Cl, Sb shares corners with 3 Mn. That count leaves out Fr.", "The formation energy is relative to bcc Fr (a calculated form, as the solid has never been made), Mn's fitted energy, rhombohedral Sb and Cl₂'s fitted energy.", "The relaxed crystal is itself among the listed phases, one built by analogy with a form of Cs₄MnSb₂Cl₁₂.", "The spins lie 7.5 Å or more apart and hardly couple, so they would be paramagnetic at all but the lowest temperatures.", "Occupations of the d shells' natural orbitals, out of 1 for each spin, with U = 1.7 eV on Mn: Mn, majority 1.00 × 3, 0.99 × 2 and minority 0.10 × 2, 0.03 × 3.", "Whether the band gap is direct is left open, since the calculated cell, of 38 atoms, is nearly 4 copies of a smaller one, whose bands it folds together."]}, "run_times": {"relaxation_and_ground_state": ["r²SCAN+U+rVV10 single point, 2 runs (19 atoms, spin-polarised): 77 s (16 k-points, light settings) and 2.4 min (25 k-points) on 4 vCPUs (Intel Xeon).", "r²SCAN+U+rVV10 single point, 7 runs (spin-polarised): from 27 s (19 atoms, 32 k-points, light settings) to 2.8 min (38 atoms, 64 k-points) on 16 vCPUs (Intel Xeon), summing to 7.9 min.", "r²SCAN+U+rVV10 relaxation (19 atoms, 25 k-points, spin-polarised, 6 steps): 2.4 min on 16 vCPUs (Intel Xeon).", "r²SCAN+U+rVV10 single point with band energies, 3 runs (38 atoms, spin-polarised): from 2.4 min (9 k-points, bands at 7 k-points) to 7.2 min (64 k-points, bands at 38 k-points) on 16 vCPUs (Intel Xeon), summing to 15 min.", "r²SCAN+U+rVV10+SOC single point with band energies (38 atoms, 9 k-points, bands at 7 k-points): 16 min on 32 vCPUs (Intel Xeon).", "Together these used 16 vCPU-hours."]}}